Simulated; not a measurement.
{"formula": "YSb2", "space_group": "C2/m", "property": "relaxed structure and formation energy", "method": {"name": "r²SCAN+rVV10", "program": "dft"}, "notes": ["A learned potential took the relaxation's first steps, and DFT finished it. No distortion of lower symmetry was looked for, except any that an order of spins or orbitals brings, so the crystal may be unstable against one.", "The values with spin–orbit coupling rest on a further run, with no atom moved. All the others leave it out.", "The hull is built from a list of measured and predicted phases of these elements, in the same method. Most of those were relaxed by a learned potential and then loosely by DFT, which in a few left the potential's cell as it was.", "In our tests the cohesive energies of 22 transition metals missed by 0.4 eV per atom on average, and a compound carries its elements' errors in proportion.", "The states at the Fermi level are averaged over about 0.1 eV.", "A label such as Sb1 counts that element's sites, in the structure's order.", "The formation energy is relative to hcp Y (ferromagnetic in r²SCAN+rVV10, unlike the real metal; the moments lower that metal by about 40 meV per Y atom) and rhombohedral Sb."], "structure": {"cell": {"a": 6.007, "b": 6.147, "c": 9.076, "beta": 99.45}, "sites": [["Y", "4i", 0.2008, 0, 0.722], ["Sb", "4g", 0, 0.2477, 0], ["Sb", "4i", 0.3287, 0, 0.3732]], "relaxed_in": "r²SCAN+rVV10", "before_relaxation": {"source": "a calculated one from the Alexandria database", "space_group": "C2/m", "cell": {"a": 6.062, "b": 6.275, "c": 8.973, "beta": 99.36}, "sites": [["Y", "4i", 0.1985, 0, 0.7214], ["Sb", "4g", 0, 0.2494, 0], ["Sb", "4i", 0.3274, 0, 0.3693]]}}, "values": {"formation_energy_eV_per_atom": -0.889, "energy_above_hull_meV_per_atom": 48, "cohesive_energy_eV_per_atom": 4.2, "band_gap_eV": 0.0, "states_at_fermi_level_per_eV_per_atom": 0.27, "unenhanced_sommerfeld_coefficient_mJ_per_K2_per_mol_of_atoms": 0.64, "density_g_per_cm3": 6.68, "volume_Å3_per_atom": 27.55, "magnetic_order": "none", "formation_energy_with_spin_orbit_eV_per_atom": -0.892, "band_gap_with_spin_orbit_eV": 0.0, "states_at_fermi_level_with_spin_orbit_per_eV_per_atom": 0.27, "dimensions_of_bonding": 3, "is_polar": false, "nearest_neighbours_Å": {"Sb–Sb": 2.82, "Y–Sb": 3.09}, "neighbours": {"Y": "9 Sb at 3.09 to 3.38 Å", "Sb1": "4 Sb (2 at 3.00, 1 at 3.05 and 1 at 3.10 Å) and 4 Y (2 at 3.24 and 2 at 3.34 Å)", "Sb2": "1 Sb at 2.82 Å and 5 Y at 3.09 to 3.38 Å"}, "lowest_mixture_of_other_formulas": [{"formula": "YSb", "space_group": "Fm-3m", "share_of_atoms": 0.667, "formation_energy_eV_per_atom": -1.405, "structure_is_from": "the Materials Project"}, {"formula": "Sb", "share_of_atoms": 0.333}], "energy_above_that_mixture_meV_per_atom": 48}, "notes_on_the_results": {"notes": ["Another structure of this formula, one built by analogy with a form of TbSb₂, in space group Cmce, lies 2 meV per atom below the crystal, which counts as a tie, and has nearly the same volume.", "No lower state came from starting with parallel spins.", "It has no gap, as the valence and conduction bands overlap, by at least 0.68 eV.", "With spin–orbit coupling it has no gap, as the valence and conduction bands overlap by at least 0.68 eV. Without it there is none, as they overlap by at least 0.68 eV. The two overlaps come from different k-points, so a change in them needn't all be the coupling's."], "on_the_method": {"known_error": "On compounds with a large volume per atom in our tests, it missed measured formation enthalpies by 0.06 eV per atom and volumes by 1.7% on average. Its competing phases and elements may have used any of our builds. Put on one zero, their energies agreed within 0.13 meV per atom in nine of ten, but about one magnetic run in fifty ended in another state."}}, "run_times": {"relaxation_and_ground_state": ["The learned potential PET-MAD, first guess at the structure, which DFT may not use (6 atoms): 7 s on 4 vCPUs (AMD EPYC).", "r²SCAN+rVV10 single point, 4 runs (6 atoms): from 8 s (64 k-points, spin-polarised) to 22 s (192 k-points, spin-polarised, light settings) on 4 vCPUs, summing to 63 s.", "r²SCAN+rVV10 single point (6 atoms, 600 k-points): 11 s on 16 vCPUs (Intel Xeon).", "r²SCAN+rVV10 relaxation, 2 runs (6 atoms): 14 s (240 k-points, 6 steps) and 22 s (600 k-points, 5 steps) on 16 vCPUs (Intel Xeon).", "r²SCAN+rVV10 single point with band energies, 3 runs (6 atoms, 294 k-points): from 8 s (bands at 375 k-points) to 23 s (bands at 1,379 k-points) on 16 vCPUs, summing to 39 s.", "r²SCAN+rVV10 single point with band energies (6 atoms, 294 k-points, bands at 25 k-points): 10 s on 4 vCPUs (AMD EPYC).", "r²SCAN+rVV10 single point with density of states (6 atoms, 147 k-points, 1,176-point k-mesh for the density of states): 5 s on 16 vCPUs (Intel Xeon).", "r²SCAN+rVV10+SOC single point with density of states (6 atoms, 147 k-points, 1,176-point k-mesh for the density of states): 16 s on 16 vCPUs (AMD EPYC).", "r²SCAN+rVV10+SOC single point with band energies (6 atoms, 147 k-points, bands at 13 k-points): 10 s on 16 vCPUs (Intel Xeon).", "Together these used 37 vCPU-minutes."]}}